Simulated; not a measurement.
{"formula": "La2Cu3Ga", "space_group": "Fmmm", "property": "plasma frequency and Fermi velocity", "method": {"name": "r²SCAN", "program": "The DFT code and BoltzTraP2 26.3.1", "known_error": "In our tests on 28 metals, its plasma frequencies missed the measured ones by 13% in the median and were mostly too high, most of all in the magnets Fe and FeSn, at 1.7 and 2.6 times the measured."}, "notes": ["BoltzTraP2 interpolated the bands from 6906 irreducible k-points. The sums over the Fermi surface are at 300 K, without spin–orbit coupling. The plasma frequency is Drude's, unscreened. All electrons are taken to have one mean free path λ, which isn't calculated. Correlations that make electrons heavier are left out."], "structure": {"cell": {"a": 7.97, "b": 8.634, "c": 15.087}, "sites": [["La", "8f", 0.25, 0.25, 0.25], ["La", "8g", 0.2382, 0, 0], ["Cu", "8i", 0, 0, 0.1675], ["Cu", "16m", 0, 0.2483, 0.4173], ["Ga", "8i", 0, 0, 0.3353]], "relaxed_in": "r²SCAN", "starting_structure": "a calculated one from the Alexandria database"}, "values": {"plasma_frequency_eV": 3.16, "rms_fermi_velocity_1e5_m_per_s": 3.04, "resistivity_times_mean_free_path_1e-16_ohm_m2": 17.1, "lowest_plasma_frequency_eV": 2.36, "highest_plasma_frequency_eV": 3.53, "resistivity_times_mean_free_path_along_best_axis_1e-16_ohm_m2": 14.2, "resistivity_times_mean_free_path_along_worst_axis_1e-16_ohm_m2": 27.1}, "ground_state": {"method": "r²SCAN", "program": "dft", "energy_above_hull_meV_per_atom": 37, "magnetic_order": "none"}, "notes_on_the_results": {"notes": ["The plasma frequency is 3.53 eV along c, 3.44 along b and 2.36 along a, with a root mean square of 3.16. On their own k-mesh, these sums have 0.89 states per eV and atom at the Fermi level.", "The resistivity times λ is 14.2 × 10⁻¹⁶ Ω m² along b, 14.6 along c and 27.1 along a, with a harmonic mean of 17.1."]}, "run_times": {"this_property": ["r²SCAN single point with band energies, 21 runs (12 atoms, 192 k-points): from 8 s (bands at 62 k-points) to 74 s (bands at 886 k-points) on 16 vCPUs, summing to 14 min.", "BoltzTraP2, band interpolation and Boltzmann transport, 5 runs (12 atoms): from 4 s (8 bands, 62 irreducible k-points) to 63 s (9 bands, 2,657 irreducible k-points) on 4 vCPUs (AMD EPYC), summing to 89 s.", "BoltzTraP2, band interpolation and Boltzmann transport (12 atoms, 9 bands, 6,906 irreducible k-points): 2.5 min on 32 vCPUs (AMD EPYC).", "Together these used 5.2 vCPU-hours."]}}